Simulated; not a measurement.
{"formula": "LiMnAs", "space_group": "P4/nmm", "property": "magnetocrystalline anisotropy and orbital moments", "method": {"name": "r²SCAN with spin–orbit coupling, in the projected form, by second variation", "program": "dft", "known_error": "On insulators with first-row d³ or high-spin d⁵ ions in our tests, it missed the measured anisotropy by up to 0.35 meV per magnetic atom. On eight of those in the DFT code, second variation missed by up to 0.13 meV, which was half of that crystal's measured value, and gave the wrong sign for one with a tiny anisotropy. r²SCAN has no unique form for spins that can tilt. On 60 random magnets with small cells, in the DFT code but with older PAW data and coarser k-meshes, the spin–orbit part in its multicollinear form, which we trust less, differed from the projected form's by a median of 21%, and had the other sign for 6. In the projected form, second variation came within 10% of self-consistent runs for 56 of the 58 of those that had both."}, "notes": ["In the calculated order, spins are opposed in all of the Mn–Mn pairs at 2.98 Å and in none at 4.22 Å. The real crystal's pattern can be another.", "The anisotropy is for 0 K, and includes the dipolar energy. We haven't tested the orbital moments against measurements.", "The remaining notes are on the crystal's structure and ground state.", "r²SCAN can choose the wrong magnetic order, or give one to a crystal that really has none."], "caution": "Some of these results are doubtful; see the notes after them.", "structure": {"origin_choice": 2, "cell": {"a": 4.218, "c": 6.122}, "sites": [["Li", "2a", 0.75, 0.25, 0], ["Mn", "2b", 0.75, 0.25, 0.5], ["As", "2c", 0.25, 0.25, 0.2617]], "relaxed_in": "r²SCAN", "starting_structure": "a measured one from the Crystallography Open Database"}, "values": {"anisotropy_constant_MJ_per_m3": 0.52, "anisotropy_energy_meV_per_magnetic_atom": 0.18, "easy_axis": "c", "direction_is_clear_of_the_known_error": false, "orbital_moments_μB": {"spins along c": {"Mn": 0.016}, "spins along a": {"Mn": 0.013}}}, "measured": ["The measured direction of the moments is along c, at 1.6 K, by neutron diffraction, on a powder (Beleanu et al., arXiv:1307.6404, 2013).", "A measured direction is that of the real order, which may not be the calculated one, and can change with temperature."], "ground_state": {"method": "r²SCAN", "program": "dft", "energy_above_hull_meV_per_atom": 0, "magnetic_order": "antiferromagnetic"}, "notes_on_the_results": {"notes": ["Spin–orbit coupling is added to the collinear state by second variation. In r²SCAN the spin moments within atomic spheres are Mn ±4.04 μB. Without spin–orbit coupling, and on a rough k-mesh, the gap is about 0.9 eV.", "The easy axis comes out as c. Spins at right angles to it, along a, cost 0.176 meV per magnetic atom more, so K = 0.52 MJ/m³. In our tests on insulators semilocal functionals have missed by as much as this K, so which direction is easiest is in some doubt.", "In meV per magnetic atom, the energy along a less that along c is made of +0.105 from spin–orbit coupling in second variation and +0.071 from the dipolar fields between the atoms (without a sample's shape). Half the change in each element's spin–orbit energy is Li +0.000, Mn +0.056, As +0.049. That splits what two elements cause together equally between them, and would add up to the first part if second order were exact.", "Orbital moments are means over a site's atoms, projected on orthogonalised (Löwdin) atomic orbitals, in second variation, and positive where parallel to the atom's spin.", "The dipolar part is summed over the spin density of the run without spin–orbit coupling. It leaves out each atom's field on itself, taking an atom to be all the points that lie nearest to it. With touching spheres as the atoms, it would be +0.073 meV per magnetic atom, in place of +0.071.", "In its projected form, r²SCAN sees the spin density only along the direction that is being tested, so a tilt of the spins away from that direction has no exchange field.", "The finest k-mesh has 1,176 points, with a smearing of 0.05 eV. The directions are compared by their free energies at that smearing. The PAW data and the cutoff, of 528 eV, are the defaults of the DFT code.", "The remaining notes are on the crystal's structure and ground state.", "Without a U, the gap in r²SCAN of a compound with moments on an open d shell can be several times too narrow."]}, "run_times": {"this_property": ["r²SCAN single point (12 atoms, 147 k-points, spin-polarised): 9 s on 4 vCPUs (Intel Xeon).", "NumPy and SciPy, dipolar sum over the spin density: 5 s on 4 vCPUs (Intel Xeon).", "r²SCAN single point with force-theorem magnetic anisotropy, continued from the converged state (12 atoms, 147 k-points, 1,176-point k-mesh for the non-self-consistent bands, spin-polarised): 2.4 min on 4 vCPUs (Intel Xeon).", "Together these used 10 vCPU-minutes."]}}